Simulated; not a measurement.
{"formula": "Ba4CaMg3", "space_group": "Pmmm", "property": "electron–phonon coupling and superconductivity", "method": {"name": "Harmonic phonons and their coupling to the electrons by linear response in r²SCAN, without spin–orbit coupling, and then the isotropic Eliashberg equations, with an assumed μ* of 0.13, the conventional value (arXiv:cond-mat/9604124), which we take at the phonons' root mean square energy", "program": "dft", "known_error": "In our tests on 39 superconductors it gave 0.3 to 5.5 times the measured transition temperature, and typically 1.3 times, on 20 its λ was typically 1.5 times the value inferred from experiment, and a few metals that hardly superconduct, or don't, got transitions of up to 12 K."}, "notes": ["The mesh of phonons stands for a supercell 15 Å wide. The electrons' smearing of 0.4 eV, with which the phonons were calculated, can hide a weak charge-density wave. For the sums over the Fermi surface, the phonons and their coupling were interpolated onto a much denser mesh.", "A transition temperature of zero means that none was found down to 0.1 K.", "Our own script gets the gap at 0 K, which is Δ and not 2Δ, from the isotropic transition by Mitrović's fit, the coherence length from that gap, and the penetration depth from λ and the plasma energy, as means over directions for a crystal without defects."], "caution": "Some of these results are doubtful; see the notes after them.", "structure": {"cell": {"a": 4.502, "b": 6.3, "c": 12.626}, "sites": [["Ba", "1a", 0, 0, 0], ["Ba", "1c", 0, 0, 0.5], ["Ba", "2r", 0, 0.5, 0.2652], ["Ca", "1f", 0.5, 0.5, 0], ["Mg", "1h", 0.5, 0.5, 0.5], ["Mg", "2s", 0.5, 0, 0.2406]], "relaxed_in": "r²SCAN", "starting_structure": "a calculated one from the Alexandria database"}, "values": {"electron_phonon_coupling_lambda": 0.41, "lambda_by_the_element_that_moves": {"Ba": 0.24, "Ca": 0.05, "Mg": 0.12}, "three_lowest_branches_share_of_lambda_percent": 29, "most_strongly_coupled_share_of_the_zone_that_gives_half_of_lambda_percent": 42, "superconducting_temperature_K": 0.14, "superconducting_temperature_at_other_mu_star_K": {"0.10": 0.32, "0.16": 0}, "superconducting_temperature_anisotropic_K": 0.14, "superconducting_temperature_by_mcmillans_formula_K": 0.17, "superconducting_temperature_by_allen_and_dynes_formula_K": 0.17, "superconducting_gap_meV": 0.021, "london_penetration_depth_nm": 90, "coherence_length_nm": 2600, "sommerfeld_coefficient_with_phonon_enhancement_mJ_per_K2_per_mol_of_formula_units": 24, "states_of_both_spins_at_fermi_level_per_eV_per_atom": 0.91, "plasma_energy_eV": 2.6, "root_mean_square_fermi_speed_1e6_m_per_s": 0.36, "coupling_weighted_logarithmic_mean_phonon_energy_meV": 7.0, "coupling_weighted_root_mean_square_phonon_energy_meV": 9.7, "lambda_times_mean_square_phonon_energy_meV2": 38, "phonon_energy_below_which_half_of_lambda_lies_meV": 6.8, "highest_phonon_energy_meV": 19}, "ground_state": {"method": "r²SCAN", "program": "dft", "energy_above_hull_meV_per_atom": 54, "magnetic_order": "none"}, "notes_on_the_results": {"notes": ["The density of states is averaged over much less than 0.1 eV, and a mean over that range differs from it.", "The anisotropic transition temperature is from equations that let the gap vary over the Fermi surface, and follow the density of states away from the Fermi level. At a quarter of that temperature, the middle 90% of the states at the Fermi level have gaps of 0.016 to 0.027 meV, a spread of 53% of their mean. With a transition under 1 K, that spread is unsure, and isn't among the values.", "With an eighth of the points on the mesh for the Fermi surface, λ comes out within 1%, and the transition within 0.1 K. The full mesh's density of states is within 3% of the converged one. There were 2 runs, in which the phonons' mesh, the k-points and the Fermi surface's mesh stood for supercells of the following widths. At 13, 38 and 101 Å, the softest phonons depended much on their interpolation, and λ was 0.41. The run at 15, 31 and 93 Å gave this result. At q = (0, 0, 0.5), q = (0, 0.5, 0.5), q = (0.5, 0, 0.5) and q = (0.5, 0.5, 0.5) in the reciprocal axes of the cell that is given, where a distortion would double the primitive cell, the phonons are merely interpolated, so an instability there could be missed."]}, "run_times": {"this_property": ["r²SCAN single point (8 atoms, 30 k-points): 9 s on 4 vCPUs (Intel Xeon).", "r²SCAN relaxation, 2 runs (8 atoms, 4 steps): 11 s (96 k-points) and 32 s (252 k-points) on 16 vCPUs (Intel Xeon).", "r²SCAN DFPT electron–phonon coupling with its ground state, Boltzmann resistivity and Eliashberg equations, 2 runs (8 atoms): 23 min (64 k-points, 8-point q-mesh, 1,728-point fine k- and q-mesh) and 26 min (162 k-points, 6-point q-mesh, 3,072-point fine k- and q-mesh) on 60 vCPUs (Intel Xeon).", "Together these used 49 vCPU-hours."]}}